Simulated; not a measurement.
{"formula": "Pb2VF8", "space_group": "C2/m", "property": "orbital make-up of the electronic states", "method": {"name": "r²SCAN+U (U = 1 eV on V), with Löwdin's projections of the states", "program": "our DFT code", "known_error": "In our tests on eleven compounds of Cr to Ni, VASP's U, which acts on other orbitals than our DFT code's, gave the d states 1 to 9 points more of the valence edge, in one made the lowest empty state another band's, and moved the d states' centre up by up to 0.4 eV and the anion's p down by up to 0.6 in the five where those were compared, while another choice of orbitals often changes a share by 10 to 60% of itself."}, "notes": ["Our DFT code projects the states on free atoms' orbitals, made orthogonal by Löwdin's method, and our own script averages over energy, so counts and shares are approximate.", "A shell's centre is the mean energy of the middle 80% of its filled states, over all its element's atoms, and its marks are the means around their 10% and 90% points. Its count includes its share of the bonds, so a formally empty shell has one too.", "What a shell has below the lowest energy that is counted, as in the 2s bands of N, O and F, is left out, so its count can be short.", "Energies are from the valence-band top, and states are counted down to −12 eV, or −17 for Pb 6s. A shell may have gaps between its marks, so its centre is a mean and needn't be a level. Weight in a distant band can pull a mark far out, and the centre too.", "The U lowers the filled states of the shell that it acts on and raises the empty ones, so these figures depend on its size.", "The shares of the highest filled and the lowest empty state are means over any states that are degenerate with them. Those within 0.3 eV can differ, since a flatter band nearby can outweigh that state.", "The rest of the states lies in shells that aren't named, such as most elements' outer s, or in no orbital, as between the atoms. Most metals' empty p shells aren't projected on, so their neighbours' counts and shares take in part of that weight.", "These states are calculated without spin–orbit coupling, which would split Pb 6p.", "The remaining notes are on the crystal's structure and ground state.", "In our tests on five chlorides and bromides, the gap in r²SCAN with a U was up to 1.5 eV too narrow. We have tested no fluoride, whose gap may be several eV too narrow.", "r²SCAN+U can choose the wrong magnetic order, or give one to a crystal that really has none.", "A U can give moments to a compound with one d electron that really has none, as it does the metal SrVO₃, and VO₂, whose ions really pair."], "caution": "The crystal's structure or ground state is in some doubt; see the notes after the results.", "values": {"filled_shells": {"Pb 6s": {"electrons_per_atom": 1.9, "centre_eV": -4.97, "lower_mark_eV": -7.3, "upper_mark_eV": -1.1}, "Pb 6p": {"electrons_per_atom": 0.6, "centre_eV": -4.14, "lower_mark_eV": -5.6, "upper_mark_eV": -2.0}, "V 3d": {"electrons_per_atom": 2.7, "centre_eV": -3.98, "lower_mark_eV": -6.1, "upper_mark_eV": -0.1}, "F 2p": {"electrons_per_atom": 5.6, "centre_eV": -3.77, "lower_mark_eV": -5.6, "upper_mark_eV": -2.4}}, "shares_within_0.3_eV_of_the_valence_band_top_percent": {"V 3d": 64, "F 2p": 29, "Pb 6s": 4, "Pb 6p": 1, "the rest": 2}, "shares_within_0.3_eV_of_the_conduction_band_bottom_percent": {"V 3d": 78, "F 2p": 19, "Pb 6p": 1, "the rest": 2}, "shares_of_the_highest_filled_state_percent": {"V 3d": 58, "F 2p": 32, "Pb 6s": 8, "Pb 6p": 1, "the rest": 1}, "shares_of_the_lowest_empty_state_percent": {"V 3d": 79, "F 2p": 17, "Pb 6p": 1, "the rest": 2}}, "structure": {"cell": {"a": 10.349, "b": 7.516, "c": 4.749, "beta": 109.66}, "sites": [["Pb", "4i", 0.3421, 0, 0.6465], ["V", "2a", 0, 0, 0], ["F", "4i", 0.1094, 0, 0.7814], ["F", "4i", 0.4168, 0, 0.1912], ["F", "8j", 0.1141, 0.176, 0.2477]], "relaxed_in": "r²SCAN+U (U = 1 eV on V)", "starting_structure": "a calculated one from the Alexandria database"}, "ground_state": {"method": "r²SCAN+U", "program": "our DFT code", "energy_above_hull_meV_per_atom": 0, "magnetic_order": "antiferromagnetic", "kind_of_order_is_decided_in_this_method": false}, "notes_on_the_results": {"notes": ["The remaining notes are on the crystal's structure and ground state.", "The magnetic order is undecided, since the lowest states are too close to rank with confidence.", "The gap depends on the order: in r²SCAN+U and on the same k-points, another state, with a net moment of 1.0 μB per formula unit, has a gap that is 0.16 eV narrower.", "The electrons with a U may settle in several states, and this is the lowest that a search found in this cell."]}, "run_times": {"this_property": ["Our DFT code, r²SCAN+U single point with density of states (22 atoms, 72 k-points, 576-point k-mesh for the density of states, spin-polarised): 1.9 min on 16 vCPUs (Intel Xeon)."]}}